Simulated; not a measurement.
{"formula": "FePt3Sb8", "space_group": "P2/m", "property": "orbital make-up of the electronic states", "method": {"name": "r²SCAN, with Löwdin's projections of the states", "program": "our DFT code", "known_error": "In our tests on 61 crystals, our DFT code and VASP agreed within 0.05 eV on a centre and 1 point on a share nine times in ten, but another choice of orbitals often changes a share by 10 to 60% of itself, and typically moves a centre by 0.1 eV, or by 0.3 for an early metal's d and 0.7 for a metal's p."}, "notes": ["Our DFT code projects the states on free atoms' orbitals, made orthogonal by Löwdin's method, and our own script averages over energy, so counts and shares are approximate.", "A shell's centre is the mean energy of the middle 80% of its filled states, over all its element's atoms, and its marks are the means around their 10% and 90% points. Its count includes its share of the bonds, so a formally empty shell has one too.", "Energies are from the Fermi level, and states are counted down to −12 eV, or −17 for Sb 5s and Sb 5p. A shell may have gaps between its marks, so its centre is a mean and needn't be a level. Weight in a distant band can pull a mark far out, and the centre too.", "Densities of states are of both spins, and are converged to about 5%, except beside narrow peaks and in dips. Those at the Fermi level are averaged over about 0.1 eV, so beside a steep edge they take in its tail.", "The rest of the states lies in shells that aren't named, such as most elements' outer s, or in no orbital, as between the atoms. Most metals' empty p shells aren't projected on, so their neighbours' counts and shares take in part of that weight.", "These states are calculated without spin–orbit coupling, which would split Pt 5d and Sb 5p.", "The remaining notes are on the crystal's structure and ground state.", "r²SCAN puts the magnetic metals Cr, Fe and Co too low in energy beside many of their compounds, so one that has been made can seem unstable, most of all where that element is among its competing phases.", "r²SCAN can give a metal moments that are too large, or that the real one lacks, and can choose the wrong order."], "structure": {"cell": {"a": 5.371, "b": 3.974, "c": 13.03, "beta": 89.63}, "sites": [["Fe", "1a", 0, 0, 0], ["Pt", "1c", 0, 0, 0.5], ["Pt", "2n", 0.5027, 0.5, 0.2487], ["Sb", "2m", 0.2064, 0, 0.3134], ["Sb", "2m", 0.2043, 0, 0.8246], ["Sb", "2n", 0.2806, 0.5, 0.0643], ["Sb", "2n", 0.2902, 0.5, 0.5671]], "relaxed_in": "r²SCAN", "starting_structure": "a calculated one, made by putting other elements into a structure from the Materials Project or the Crystallography Open Database and relaxing it with the learned potential PET-OMat"}, "values": {"filled_shells": {"Fe 3d": {"electrons_per_atom": 6.9, "centre_eV": -2.06, "lower_mark_eV": -3.7, "upper_mark_eV": -0.6}, "Pt 5d": {"electrons_per_atom": 8.9, "centre_eV": -4.22, "lower_mark_eV": -6.0, "upper_mark_eV": -2.6}, "Sb 5s": {"electrons_per_atom": 1.7, "centre_eV": -9.58, "lower_mark_eV": -11.7, "upper_mark_eV": -4.4}, "Sb 5p": {"electrons_per_atom": 3.3, "centre_eV": -3.42, "lower_mark_eV": -7.1, "upper_mark_eV": -0.9}}, "states_at_the_fermi_level_per_eV_per_atom": 0.21, "mean_states_per_eV_per_atom_in_ranges_from_the_fermi_level": {"−1.5 to 0 eV": 0.48, "−0.3 to 0 eV": 0.23, "0 to 0.3 eV": 0.21, "0 to 1.5 eV": 0.39}, "shares_at_the_fermi_level_percent": {"Sb 5p": 62, "Fe 3d": 16, "Pt 5d": 8, "Sb 5s": 6, "the rest": 6}, "states_at_the_fermi_level_per_eV_per_atom_of_its_element": {"Fe 3d": 0.41, "Pt 5d": 0.07, "Sb 5s": 0.02, "Sb 5p": 0.19}}, "ground_state": {"method": "r²SCAN", "program": "our DFT code", "energy_above_hull_meV_per_atom": 32, "magnetic_order": "antiferromagnetic"}, "notes_on_the_results": {"notes": ["Within 1.5 eV of the Fermi level the density of states, per eV and atom and averaged over about 0.1 eV, is highest (0.72) at the lower end of that range. Within 1.5 eV of the Fermi level it is lowest (0.20) at +0.05 eV."]}, "run_times": {"this_property": ["Our DFT code, r²SCAN single point with density of states (24 atoms, 108 k-points, 510-point k-mesh for the density of states, spin-polarised): 5.2 min on 16 vCPUs (AMD EPYC)."]}}